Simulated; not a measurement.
{"formula": "ZnCr2O4", "space_group": "Fd-3m", "property": "band gap and magnetic moments under pressure", "method": {"name": "r²SCAN+U (U = 1 eV on Cr), from cells of slightly less and more volume with the shape and atoms relaxed, at 0 K", "program": "dft", "known_error": "In our tests of r²SCAN on nine mostly stiff crystals without moments, the gap's dE/d ln V was on average 1.0 eV from the measured one and its dE/dP 7 meV per GPa, though a soft crystal's error per GPa can be many times that, and those tests say nothing of a magnet's slopes."}, "notes": ["The remaining notes are on the crystal's structure and ground state.", "In our tests on oxides, the gap in r²SCAN with a U missed measured ones by 0.5 eV on average, and was about as often too wide as too narrow.", "r²SCAN+U can choose the wrong magnetic order, or give one to a crystal that really has none."], "caution": "The crystal's structure or ground state is in some doubt; see the notes after the results.", "values": {"gap_slope_with_pressure_meV_per_GPa": 7.6, "gap_slope_with_log_volume_eV": -1.51, "least_direct_gap_slope_with_log_volume_eV": -1.51, "log_moment_slope_with_log_volume": 0.22, "hydrostatic_bulk_modulus_GPa": 199}, "measured": ["The measured bulk modulus is 183.1 GPa, with a fitted pressure derivative of 7.9, at room temperature, by high-pressure x-ray diffraction, on a powder (Levy et al., American Mineralogist, 2005).", "A bulk modulus that is fitted to volumes under pressure depends on how fast the fit lets it rise with pressure, and can be off by several per cent. At room temperature it also tends to lie below its value at 0 K.", "Measured: bulk modulus 183.1 GPa (spinel)."], "structure": {"origin_choice": 2, "cell": {"a": 8.33}, "sites": [["Zn", "8a", 0.125, 0.125, 0.125], ["Cr", "16d", 0.5, 0.5, 0.5], ["O", "32e", 0.2612, 0.2612, 0.2612]], "relaxed_in": "r²SCAN+U (U = 1 eV on Cr)", "starting_structure": "a measured one from the Crystallography Open Database"}, "ground_state": {"method": "r²SCAN+U", "program": "dft", "energy_above_hull_meV_per_atom": 0, "band_gap_eV": 3.09, "magnetic_order": "antiferromagnetic"}, "notes_on_the_results": {"notes": ["With 2% less and more volume (steps of 0.02 in ln V), and the shape and atoms relaxed, in the same magnetic order, the pressure changes by +4.16 and −3.82 GPa, which is a bulk modulus of 199 GPa.", "The r²SCAN+U gap changes by +30 meV when squeezed and by −30 meV when stretched, so dE/d ln V is −1.51 eV and dE/dP is 7.6 meV per GPa.", "The gap stays direct, so the least direct gap has nearly the same slope.", "The integral of the spin density's size, which is 0.87 μB per atom, changes by −0.43% when squeezed and by +0.43% when stretched, so d ln m/d ln V is 0.22.", "The remaining notes are on the crystal's structure and ground state.", "In its magnetic order, a distortion strains the crystal by up to 0.3%, which is averaged out in the structure that is given."]}, "run_times": {"this_property": ["r²SCAN+U relaxation in a fixed cell, 5 runs (28 atoms, 150 k-points, spin-polarised): from 17 s (1 step) to 37 s (4 steps) on 16 vCPUs (AMD EPYC), summing to 2.1 min.", "r²SCAN+U single point with band energies, 3 runs (28 atoms, 150 k-points, bands at 16 k-points, spin-polarised): 15 to 21 s each on 16 vCPUs (AMD EPYC), summing to 54 s.", "Together these used 49 vCPU-minutes."]}}